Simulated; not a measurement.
{"formula": "K2Pa(PO4)2", "space_group": "P-3", "property": "relaxed structure and formation energy", "method": {"name": "r²SCAN", "program": "dft", "known_error": "On compounds of Pa to Cm in our tests, with or without rVV10, it missed over 50 measured formation enthalpies by 0.07 to 0.08 eV per atom and 147 volumes by 2.2% on average. Its competing phases and elements may have used any of our builds. Put on one zero, their energies agreed within 0.13 meV per atom in nine of ten, but about one magnetic run in fifty ended in another state."}, "notes": ["A learned potential took the relaxation's first steps, and DFT finished it. No distortion of lower symmetry was looked for, except any that an order of spins or orbitals brings, so the crystal may be unstable against one.", "The values with spin–orbit coupling rest on a further run, with no atom moved and the spins started along c. All the others leave it out. With Pa to Cm we haven't tested the coupling's effect on the formation energy against measurement, and it can differ much between functionals and between programs.", "The hull is built from a list of measured and predicted phases of these elements, in the same method. Most of those were relaxed by a learned potential and then loosely by DFT, which in a few left the potential's cell as it was.", "In our tests the cohesive energies of Th to Cm missed by up to 1 eV per atom.", "A label such as O1 counts that element's sites, in the structure's order.", "The formation energy is relative to bcc K, tetragonal Pa, black P (measured enthalpies usually start from red P or else from white P, which lies higher) and O₂ molecules.", "Our list of phases has no other structure of this formula, so none was compared.", "Few compounds of Pa have been made, so a missing competing phase is likelier than usual.", "A partly filled 5f shell has several states in r²SCAN, and a calculation can end in one that is up to 0.1 eV per atom above the lowest, with another gap and another ranking of the magnetic orders.", "The moments on protactinium are the spins alone, without the orbital moment, which opposes the spin and is usually as large or larger. The real moments on protactinium, and their order, may be quite different, or they may vanish.", "Protactinium has no stable isotope, so this crystal is radioactive.", "With spin–orbit coupling a gap in r²SCAN is usually too narrow, so it needn't be nearer the real one than the gap without.", "r²SCAN can choose the wrong magnetic order, or give one to a crystal that really has none."], "caution": "Some of these results are doubtful; see the notes after them.", "values": {"formation_energy_eV_per_atom": -2.821, "energy_above_hull_meV_per_atom": 0, "cohesive_energy_eV_per_atom": 5.71, "band_gap_eV": 1.58, "gap_is_direct": false, "least_direct_gap_eV": 1.59, "density_g_per_cm3": 3.69, "volume_Å3_per_atom": 17.28, "magnetic_order": "ferromagnetic", "kind_of_order_is_decided_in_this_method": false, "net_moment_μB_per_formula_unit": 1.0, "formation_energy_with_spin_orbit_eV_per_atom": -2.821, "band_gap_with_spin_orbit_eV": 1.33, "dimensions_of_bonding": 3, "is_polar": false, "nearest_neighbours_Å": {"P–O": 1.51, "Pa–O": 2.28, "K–O": 2.61}, "neighbours": {"K": "7 O (1 at 2.61, 3 at 2.82 and 3 at 3.04 Å)", "Pa": "6 O at 2.28 Å [PaO₆ octahedron]", "P": "4 O (1 at 1.51 and 3 at 1.55 Å)", "O1": "1 P at 1.51 Å and 4 K (1 at 2.61 and 3 at 3.04 Å)", "O2": "1 P at 1.55 Å, 1 Pa at 2.28 Å and 1 K at 2.82 Å"}, "shortest_distances_of_other_pairs_Å": {"K–P": 3.35}, "lowest_mixture_of_other_formulas": [{"formula": "K5P3O10", "space_group": "C2/c", "share_of_atoms": 0.55, "formation_energy_eV_per_atom": -2.455, "structure_is_by_analogy": true}, {"formula": "PaO(PO4)", "space_group": "C2/c", "share_of_atoms": 0.329, "formation_energy_eV_per_atom": -3.158, "structure_is_from": "Alexandria"}, {"formula": "Pa2O5", "space_group": "R-3m", "share_of_atoms": 0.105, "formation_energy_eV_per_atom": -3.848, "structure_is_from": "our own calculations"}, {"formula": "KP15", "space_group": "P-1", "share_of_atoms": 0.016, "formation_energy_eV_per_atom": -0.143, "structure_is_from": "the Materials Project"}], "energy_above_that_mixture_meV_per_atom": -27}, "structure": {"cell": {"a": 5.259, "c": 9.381}, "sites": [["K", "2d", "1/3", "2/3", 0.3551], ["Pa", "1a", 0, 0, 0], ["P", "2d", "1/3", "2/3", 0.7947], ["O", "2d", "1/3", "2/3", 0.6338], ["O", "6g", 0.0738, 0.3767, 0.8535]], "relaxed_in": "r²SCAN", "before_relaxation": {"source": "a guess, made by putting other elements into another crystal's structure, and relaxing or resizing it with learned potentials", "space_group": "P-3", "cell": {"a": 5.305, "c": 9.283}, "sites": [["K", "2d", "1/3", "2/3", 0.3544], ["Pa", "1a", 0, 0, 0], ["P", "2d", "1/3", "2/3", 0.7934], ["O", "2d", "1/3", "2/3", 0.6314], ["O", "6g", 0.0806, 0.3772, 0.8523]]}}, "notes_on_the_results": {"notes": ["The lowest orders that were compared lie within 1 meV per magnetic atom of each other, so in this method the crystal would order only below about 10 K, if at all, unless other pairs of spins couple more strongly.", "Through its 6 O, Pa shares corners with 6 P. Through its 4 O, P shares corners with 3 Pa. That count leaves out K.", "The relaxed crystal is itself among the listed phases, one built by analogy with a form of K₂ZrP₂O₈.", "The magnetic order is undecided, since the lowest states are too close to rank with confidence.", "The band gap is indirect, from Γ to L. Both edges of the gap belong to the majority spin. The least direct gap within one spin lies at A. r²SCAN puts the filled 5f levels of protactinium too high and the empty ones too low, so the real gap may be much wider than r²SCAN's, as it was by 1.5 to 2 eV in our tests of three dioxides."]}, "run_times": {"relaxation_and_ground_state": ["The learned potential PET-MAD, first guess at the structure, which DFT may not use (13 atoms): 10 s on 4 vCPUs (AMD EPYC).", "r²SCAN single point, 4 runs (13 atoms): from 6 s (36 k-points, light settings) to 12 s (48 k-points, spin-polarised) on 4 vCPUs (AMD EPYC), summing to 36 s.", "r²SCAN single point, 5 runs (spin-polarised): from 7 s (26 atoms, 18 k-points, light settings) to 16 s (26 atoms, 98 k-points) on 16 vCPUs (AMD EPYC), summing to 48 s.", "r²SCAN relaxation (13 atoms, 48 k-points, spin-polarised, 7 steps): 19 s on 16 vCPUs (AMD EPYC).", "r²SCAN single point with band energies, 2 runs (13 atoms, 196 k-points, spin-polarised): 11 s (bands at 52 k-points) and 11 s (bands at 28 k-points) on 16 vCPUs (AMD EPYC).", "r²SCAN single point with band energies (13 atoms, 36 k-points, bands at 11 k-points, spin-polarised): 14 s on 4 vCPUs (AMD EPYC).", "r²SCAN+SOC single point with band energies, 2 runs (13 atoms, 36 k-points): 9 s (bands at 11 k-points) and 17 s (with a search for the band edges over many further k-points) on 16 vCPUs (AMD EPYC).", "Together these used 35 vCPU-minutes."]}}